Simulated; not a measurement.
{"material": "amorphous As₁₇Ge₁₀Se₇₃", "family": "infrared chalcogenide glasses", "design": {"base": "Se", "second": "Ge", "second_percent": 10, "third": "As", "third_percent": 17, "fourth": null, "fourth_percent": 0}, "nominal_atomic_percent": {"As": 17.0, "Ge": 10.0, "Se": 73.0}, "method": "One cell of this glass, which learned potentials quenched from the melt and DFT then relaxed. One cell's values scatter about the glass's. The melts were cooled under a load, which was chosen to bring six trial glasses near their measured densities. So fast a quench leaves more disorder than a real glass has, and the composition may really crystallise or unmix. VASP then calculated the cells in r²SCAN+rVV10 at one k-point, without spin. A cell counts as relaxed if no force is over 0.15 eV/Å. A learned potential proposes how the ions follow a strain or a field, and directions in which it slides are pinned. That can leave one cell's modulus a fifth too high. The moduli are Voigt's averages, an upper bound. Neighbours are counted within 0.4 Å of the sum of their covalent radii but not across four-membered rings, and their means are over the atoms. The mean bond length averages each kind of bond's median. The formation energy is from the elements' crystals and molecules, whose runs had their own cutoff and k-meshes, with no correction. The electrons' responses are plain r²SCAN's. The spectrum is of independent electrons on a finer mesh, with the empty bands raised by HSE06's shift. Tauc's line is fitted where α is 100,000 to 400,000 per cm. The index is at 1550 nm, from that spectrum alone. The index leaves out the defects' absorption, below the Tauc gap or under 0.25 eV in r²SCAN. A nearly gapless cell's index can be a fifth from the others'.", "check_against_measurements": {"summary": "Against measurements on chalcogenide films and glasses, this method's mean error, and its root-mean-square error in a change, were: density 3% low and 4% (32 cases, and 1 with no value); Young's modulus 14% low and 20% (32 cases); index 7% high and 11% (18 cases); dielectric constant κ 4% high and 24% (8 cases, and 2 with no value); Tauc gap 22% low and 29% (27 cases). Over amorphous materials of all sorts, they were 1% high and 2% for 50 bond lengths, and 1% high and 13% for 53 coordination numbers. Between like materials the Tauc gap did no better than predicting no change. There were too few cases to judge dielectric constant κ. No formation energy or thermal conductivity was compared.", "properties": {"density": {"bar": "met", "least_change_taken_as_resolved": "10%"}, "Young's modulus": {"bar": "missed, with an error in a change of 20%, against a bar of 13% and 44% for predicting no change", "least_change_taken_as_resolved": "22%"}, "refractive index": {"bar": "missed, with an error in a change of 11%, against a bar of 3.5% and 22% for predicting no change", "least_change_taken_as_resolved": "13%"}, "mean bond length": {"bar": "missed, with an error in a change of 2.7% among films, against a bar of 2% and 22% for predicting no change", "least_change_taken_as_resolved": "4%"}, "mean coordination number": {"bar": "missed, with an error in a change of 13% (15% among films), against a bar of 10% and 69% for predicting no change", "least_change_taken_as_resolved": "17%"}}, "failed": {"Tauc gap, between like materials": "an error in a change of 29%, against a bar of 9% and 24% for predicting no change"}}, "atoms_in_the_cell": {"As": 16, "Ge": 10, "Se": 71}, "density_g_per_cm3": 4.181, "youngs_modulus_gpa": 12.588, "mean_coordination": 2.371, "mean_bond_length_angstrom": 2.395, "formation_energy_ev_per_atom": -0.062, "static_dielectric_constant": 8.827, "refractive_index": 2.581, "tauc_gap_ev": 1.592, "bulk_modulus_gpa": 10.259, "shear_modulus_gpa": 4.858, "electronic_dielectric_constant": 6.452, "hse06_gap_between_levels_at_gamma_ev": 1.784, "failures": [], "structure_from_the_learned_potential": {"cubic_cell_side_angstrom": 14.31, "positions_angstrom": {"As": [[10.011, 10.459, 6.402], [4.332, 11.649, 11.563], [6.365, 4.225, 10.111], [5.483, 9.62, 6.562], [12.609, 2.346, 11.216], [13.915, 1.74, 8.119], [0.086, 5.619, 8.695], [4.157, 1.348, 5.932], [7.993, 0.358, 10.249], [12.351, 2.713, 0.355], [11.299, 8.426, 13.099], [8.703, 12.4, 12.574], [2.693, 12.676, 1.173], [10.271, 0.349, 1.443], [4.943, 2.027, 1.721], [6.467, 6.068, 6.912]], "Ge": [[9.529, 1.839, 4.903], [4.033, 8.765, 3.588], [4.728, 1.566, 10.398], [1.536, 13.356, 6.29], [12.482, 8.072, 9.758], [3.466, 5.499, 4.834], [11.233, 6.878, 2.136], [4.505, 5.854, 1.376], [9.721, 5.393, 4.828], [13.42, 11.463, 6.158]], "Se": [[6.046, 4.058, 0.991], [1.706, 0.538, 1.597], [14.206, 3.964, 1.217], [11.049, 12.232, 13.121], [11.945, 5.793, 5.583], [9.381, 7.39, 3.551], [0.676, 3.263, 9.611], [6.594, 0.651, 0.518], [12.831, 0.402, 9.843], [1.378, 6.278, 10.619], [10.2, 8.913, 9.593], [7.841, 10.169, 12.349], [11.673, 11.656, 7.731], [1.22, 11.169, 7.162], [5.664, 4.673, 5.086], [6.554, 13.036, 1.878], [9.781, 3.129, 9.823], [3.144, 7.715, 5.573], [7.197, 9.712, 0.231], [9.097, 6.864, 9.639], [10.906, 10.89, 4.194], [4.236, 3.561, 9.15], [13.616, 1.314, 13.141], [5.945, 6.341, 11.219], [5.485, 11.29, 0.687], [10.821, 12.315, 1.133], [2.613, 5.306, 2.625], [5.263, 10.622, 4.368], [10.207, 2.146, 11.899], [3.19, 6.84, 9.268], [1.358, 12.068, 13.574], [12.886, 5.678, 3.442], [13.983, 8.351, 8.046], [1.345, 6.752, 14.029], [8.356, 12.181, 6.144], [2.93, 0.4, 11.498], [9.238, 14.161, 3.527], [8.663, 5.084, 6.94], [5.008, 9.838, 10.152], [2.829, 12.837, 10.103], [2.376, 2.282, 4.584], [1.76, 0.663, 7.997], [9.456, 1.212, 8.473], [6.81, 11.29, 7.681], [6.074, 1.122, 4.45], [1.851, 4.144, 5.924], [13.29, 8.906, 11.862], [12.348, 8.635, 0.994], [5.751, 7.51, 2.533], [7.565, 1.55, 6.282], [12.251, 5.682, 9.775], [3.636, 6.71, 13.613], [12.344, 1.285, 2.261], [10.004, 5.668, 0.492], [2.978, 9.162, 9.101], [2.187, 9.329, 2.151], [13.831, 13.564, 5.062], [9.172, 3.637, 3.356], [3.625, 13.447, 5.199], [11.373, 5.968, 12.935], [9.036, 12.493, 10.214], [5.9, 14.24, 9.111], [0.722, 4.581, 13.39], [6.144, 2.656, 11.953], [11.38, 2.05, 6.159], [3.027, 1.919, 0.235], [8.229, 6.371, 11.789], [12.884, 9.724, 4.639], [7.273, 8.123, 5.98], [1.532, 11.442, 2.92], [2.715, 10.337, 12.802]]}}, "structure_relaxed_by_dft": {"cubic_cell_side_angstrom": 14.409, "positions_angstrom": {"As": [[10.214, 10.456, 6.251], [4.564, 11.501, 11.605], [6.34, 4.091, 10.344], [5.488, 9.723, 6.527], [12.733, 2.635, 11.199], [14.372, 2.162, 8.196], [14.174, 6.201, 8.89], [4.277, 1.447, 6.083], [8.113, 0.27, 10.196], [12.477, 2.594, 0.24], [11.119, 8.152, 13.403], [8.771, 12.568, 12.616], [2.811, 12.813, 0.815], [10.511, 0.336, 1.524], [4.877, 2.214, 1.616], [6.351, 6.113, 6.907]], "Ge": [[9.463, 1.819, 4.827], [3.981, 8.869, 3.554], [4.873, 1.333, 10.637], [1.683, 13.577, 6.66], [11.945, 8.316, 9.851], [3.441, 5.53, 4.821], [11.506, 6.427, 2.072], [4.466, 5.899, 1.384], [9.759, 5.184, 4.92], [13.601, 11.757, 6.275]], "Se": [[6.075, 4.193, 0.902], [1.794, 0.577, 1.221], [14.16, 4.181, 0.94], [11.129, 12.647, 13.131], [11.792, 4.489, 5.984], [10.165, 7.266, 3.886], [0.728, 3.706, 9.823], [6.675, 0.785, 0.773], [12.978, 0.82, 9.663], [0.897, 7.181, 10.882], [9.66, 9.013, 9.581], [8.159, 10.243, 12.746], [11.661, 11.877, 7.634], [1.214, 11.372, 7.457], [5.652, 4.702, 5.066], [6.189, 13.308, 2.135], [9.768, 3.103, 9.816], [3.084, 7.764, 5.513], [7.595, 10.165, 0.606], [8.817, 6.842, 9.78], [11.166, 10.916, 4.078], [4.183, 3.341, 9.529], [13.932, 1.59, 13.039], [5.807, 6.161, 11.489], [5.63, 11.481, 0.727], [10.919, 12.41, 1.037], [2.616, 5.172, 2.621], [5.24, 10.707, 4.339], [10.347, 2.201, 11.882], [3.03, 6.55, 9.908], [1.396, 11.871, 13.492], [13.151, 4.937, 2.95], [13.578, 8.676, 8.242], [1.366, 7.27, 14.241], [8.438, 12.041, 5.845], [3.188, 0.022, 11.737], [9.592, 14.172, 3.677], [8.592, 5.193, 6.995], [5.414, 9.555, 10.441], [3.02, 12.665, 10.172], [2.398, 2.29, 4.799], [1.961, 0.788, 8.377], [9.604, 1.123, 8.484], [6.931, 11.388, 7.506], [6.116, 1.261, 4.473], [1.9, 4.207, 6.061], [12.815, 9.083, 11.949], [12.574, 8.236, 0.964], [5.685, 7.583, 2.524], [7.684, 1.41, 6.365], [11.954, 5.919, 9.806], [3.617, 6.735, 13.721], [12.694, 1.119, 2.109], [9.941, 5.486, 0.518], [3.704, 8.633, 9.098], [2.04, 9.553, 2.28], [14.097, 13.929, 5.401], [8.981, 3.611, 3.352], [3.742, 13.591, 5.499], [11.191, 5.754, 12.935], [9.051, 12.456, 10.244], [6.005, 14.272, 9.114], [0.372, 5.724, 12.808], [6.342, 2.437, 12.143], [11.638, 2.14, 5.761], [3.126, 2.017, 14.328], [8.11, 6.367, 11.987], [13.275, 10.074, 4.616], [7.24, 8.157, 6.027], [1.797, 11.81, 2.808], [2.933, 10.222, 12.88]]}}, "run_times": ["melt and quench on a learned NEP in LAMMPS, and an anneal on PET-MAD-S 1.6, 6 runs (97 to 103 atoms): 718 to 913 s each on 4 vCPUs (AMD EPYC, Intel Xeon).", "r²SCAN+rVV10 relaxation in VASP, 6 runs (97 to 103 atoms): 572 to 2,299 s each on 16 vCPUs (AMD EPYC, Intel Xeon).", "r²SCAN response to a field in VASP, 4 runs (97 to 103 atoms): 2,281 to 2,802 s each on 16 vCPUs (AMD EPYC).", "r²SCAN+rVV10 force constants in VASP, 4 runs (97 to 103 atoms): 397 to 726 s each on 16 vCPUs (AMD EPYC, Intel Xeon).", "r²SCAN+rVV10 elastic constants in VASP, 6 runs (97 to 103 atoms): 616 to 2,345 s each on 16 vCPUs (AMD EPYC, Intel Xeon).", "HSE06 levels in VASP, 4 runs (97 to 103 atoms): 140 to 243 s each on 16 vCPUs (AMD EPYC, Intel Xeon).", "r²SCAN optical spectrum in VASP, 4 runs (97 to 103 atoms): 388 to 1,101 s each on 16 vCPUs (AMD EPYC, Intel Xeon)."]}